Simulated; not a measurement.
{"formula": "Cr(SO4)F", "space_group": "C2/c", "property": "quasiparticle band gap", "method": {"name": "G₀W₀ from r²SCAN, without phonons or spin–orbit coupling, but for the values that name the coupling", "program": "VASP 6.6.1", "known_error": "In our tests on 16 magnetic insulators of 3d metals, G₀W₀ from r²SCAN missed the measured gap, mostly an optical one, by 0.35 eV on average and by 1.1 at worst, and was usually too narrow."}, "notes": ["The d orbitals of Cr are filled as in the ground state, but neither r²SCAN nor G₀W₀ has a U.", "Excitations within a partly filled d shell can absorb light far below this gap.", "VASP gives the quasiparticle levels, in the ground state's magnetic order, and our own scripts extrapolate them in k-points and basis and interpolate them between k-points.", "Coordinates of k are in the reciprocal axes of the conventional cell.", "The remaining notes are on the crystal's structure and ground state.", "r²SCAN+U can choose the wrong magnetic order, or give one to a crystal that really has none."], "caution": "Some of these results are doubtful; see the notes after them.", "structure": {"cell": {"a": 7.241, "b": 7.049, "c": 7.232, "beta": 119.74}, "sites": [["Cr", "4c", 0.25, 0.25, 0], ["S", "4e", 0, 0.1339, 0.25], ["O", "8f", 0.0982, 0.2609, 0.1619], ["O", "8f", 0.1642, 0.0163, 0.4221], ["F", "4e", 0, 0.6636, 0.25]], "relaxed_in": "r²SCAN+U (U = 1 eV on Cr)", "starting_structure": "a calculated one, made by putting other elements into a structure from the Materials Project or the Crystallography Open Database and relaxing it with the learned potential PET-OMat"}, "values": {"band_gap_eV": 4.97, "gap_type": "indirect, but nearly direct", "valence_top_at": "zone-boundary point k = (0.5, 0.5, 0)", "conduction_bottom_at": "near k = (0.83, 0.1, −0.22)", "least_direct_gap_eV": 5.02, "least_direct_gap_at": "zone-boundary point k = (0.5, 0.5, 0)", "numerical_error_eV": 0.16, "band_gap_with_spin_orbit_eV": 4.97, "band_gap_in_r²SCAN_eV": 2.72, "quasiparticle_weight_at_valence_top": 0.74, "quasiparticle_weight_at_conduction_bottom": 0.73}, "ground_state": {"method": "r²SCAN+U", "program": "our DFT code", "energy_above_hull_meV_per_atom": 0, "band_gap_eV": 3.11, "magnetic_order": "antiferromagnetic"}, "notes_on_the_results": {"notes": ["Other k-points, in another valley or along a flat band, lie so near an edge in energy that whether the gap is direct is too close to tell.", "In r²SCAN+U the conduction-band bottom lies elsewhere, at Γ.", "By their charge within the atoms' spheres, at the nearest k-points that were calculated, the states at the top are 57% Cr d and 31% O p, and those at the bottom 75% Cr d. In these runs r²SCAN's own gap is 2.72 eV, and these two states lie 2.86 eV apart in it. The electrons' permittivity ε∞, in the RPA on r²SCAN's orbitals, is 3.1 on the finest mesh. The quasiparticles' weights Z are 0.74 at the top and 0.73 at the bottom.", "Convergence: meshes of 8 and 12 k-points, with the screening and the empty bands cut off at 100 eV, put the two edge states 5.32 eV apart. Extrapolating the mesh changes that by −0.01 eV, and extrapolating the basis by −0.35 eV. These steps are numerical, and only their sum is G₀W₀'s gap. The basis's effect was found on a coarse mesh, with cutoffs of up to 350 eV, and carried to these states by a fit on their orbitals. The gap's numerical error is about ±0.16 eV, mostly from the basis.", "With spin–orbit coupling and the spins along c, the gap is 4.97 eV. The shifts are those of like states in self-consistent r²SCAN+U, at the edges' k-points and others near them in energy. That run has a U of 4 eV, starts from the collinear filling of the d orbitals, and tries no other.", "The remaining notes are on the crystal's structure and ground state.", "In rougher runs, whose k-points may differ, another magnetic order lies only 2.3 meV per Cr above the one that is given, and has a gap in r²SCAN+U that is about 0.4 eV narrower."]}, "run_times": {"this_property": ["Our DFT code, r²SCAN+U single point with band energies (14 atoms, 243 k-points, bands at 4 k-points, spin-polarised): 24 s on 16 vCPUs (Intel Xeon)."]}}